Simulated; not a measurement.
{"material": "amorphous Zr₆₅Ti₂₂Ta₁₃ oxide", "nominal_atomic_percent": {"O": 67.37, "Ta": 4.24, "Ti": 7.18, "Zr": 21.21}, "how_its_cells_were_made": "The learned potential PET-MAD-S 1.6 cooled 6 melts of about 98 atoms (starting temperature 3300 to 4000 K) at 72 to 88 K/ps, with its pressure corrected to DFT's, to 45% of their starting temperature, and then to 300 K in a few ps. VASP, in r²SCAN+rVV10 without spin, then relaxed each glass's atoms and volume at 0 K. Springs kept the hot anions from pairing. So fast a quench leaves more disorder than a real glass has, and the composition may really crystallise or unmix.", "cells": 6, "density": {"method": "The volume that VASP's r²SCAN+rVV10 gave after the learned potential's quench.", "known_error": "It was 4% from the measured density (root mean square) in 45 oxide glasses and dense films.", "g_per_cm3": 5.6}, "thermal_conductivity": {"method": "Calculated by the harmonic theory of Allen and Feldman, in r²SCAN+rVV10 without spin, by our plane-wave PAW DFT code. That relaxed each cell's atoms again at its volume, to 0.003 eV/Å, and found its force constants by perturbation theory, at 500 eV and Γ. They were interpolated to 4×4×4 wavevectors, with the long-ranged forces of the Born charges. A mode's diffusivity sums its couplings to the others by the heat flux, and we gave that sum's delta function a Gaussian's standard deviation of 1.2 meV, which is four spacings of the lower half of the modes. The modes have Bose–Einstein statistics, and the structure is frozen at every temperature. Anharmonicity, the long free paths of sound waves, any electrons' heat and a film's interfaces are left out.", "known_error": "It usually reads low, and it failed its check on films. For about 55 bulk oxide glasses at room temperature, it gave a median 0.8 of the measured value, and 0.65 to 1.1 for eight in ten. About a quarter of those were measured as diffusivities, which we multiplied by our own heat capacities. For 19 oxide and nitride films the median was 0.8 too, but that range was 0.5 to 1.6, and it predicted the changes between one laboratory's films no better than assuming none. In–Zn and In–Ga–Zn oxides read 0.45 to 0.75, and no oxide of Hf or Zr could be checked. Other temperatures are nearly unchecked, and the cold values can be much lower still, as Si₃N₄'s was at 100 K.", "numerical_tests": "In tests on three to fourteen oxide cells each, other k-points, a higher cutoff or HSE06 moved the value at 300 K by under 2%. Twice the atoms moved Al₂O₃'s by 2%, and SiO₂'s by −1 ± 8%. VASP's force constants, with our own sum, agreed within 3% in two cells.", "at_300_k_w_per_m_k": 1.02, "its_standard_error_over_the_cells": 0.01, "by_cell_at_300_k_w_per_m_k": {"1": 1.03, "2": 0.97, "3": 1.04, "4": 1.01, "5": 1.05, "6": 1.03}, "thermal_diffusivity_at_300_k_mm2_per_s": 0.403, "by_temperature_w_per_m_k": {"100 K": 0.473, "150 K": 0.683, "200 K": 0.837, "250 K": 0.946, "300 K": 1.02, "400 K": 1.12, "500 K": 1.18, "600 K": 1.21}}, "minimum_thermal_conductivity": {"method": "Cahill and Pohl's formula, for comparison, with the speeds of sound from Voigt's averages of VASP's r²SCAN+rVV10 elastic constants. For those a learned potential proposed how the ions follow a strain.", "known_error": "For about 75 oxides and nitrides, the value at 300 K was a median 1.0 times the measured one, and 0.7 to 1.6 for eight in ten. Such cells' Young's moduli average about a fifth under the measured ones, so the speeds are probably a tenth low.", "longitudinal_and_transverse_speeds_km_per_s": [5.8, 3.0], "at_300_k_w_per_m_k": 1.1, "at_high_temperature_w_per_m_k": 1.2}, "thermodynamics": {"method": "Our harmonic sums over the same r²SCAN+rVV10 modes of our DFT code, at constant volume.", "known_error": "They weren't checked against measurements. They leave out anharmonicity, expansion, the glass transition and the configurational entropy.", "heat_capacity_j_per_g_k": {"100 K": 0.172, "150 K": 0.273, "200 K": 0.353, "250 K": 0.411, "300 K": 0.454, "400 K": 0.509, "500 K": 0.54, "600 K": 0.559}, "vibrational_entropy_at_300_k_j_per_k_and_mole_of_atoms": 18.4, "zero_point_energy_mev_per_atom": 70.4}, "vibrations": {"method": "Our sums over the same harmonic r²SCAN+rVV10 modes and Allen–Feldman diffusivities of our DFT code, with the cells pooled. A participation ratio is 1 where all atoms share a mode's energy equally.", "known_error": "They weren't checked against measurements. In four cells of various glasses, VASP's wavenumbers agreed within about 5 cm⁻¹ (root mean square). So small a cell describes the lowest band poorly, and overstates a localised mode's participation ratio.", "columns": ["per cent of the modes", "their mean diffusivity in mm²/s", "per cent of the conductivity at 300 K", "their mean participation ratio at Γ", "per cent of the infrared intensity at Γ, by the Born charges of every cell"], "by_wavenumber_per_cm": {"0 to 50": [1.1, 1.209, 4.3, 0.17, 0.1], "50 to 100": [5.2, 0.632, 10.9, 0.25, 0.8], "100 to 150": [8.2, 0.497, 13.2, 0.31, 1.7], "150 to 200": [8.7, 0.457, 12.5, 0.38, 3.7], "200 to 250": [8.8, 0.411, 11.0, 0.43, 7.8], "250 to 300": [9.0, 0.377, 9.7, 0.45, 10.6], "300 to 350": [8.4, 0.351, 8.1, 0.45, 11.8], "350 to 400": [7.9, 0.336, 6.8, 0.43, 12.7], "400 to 450": [7.7, 0.33, 6.0, 0.41, 11.9], "450 to 500": [7.1, 0.313, 4.9, 0.37, 10.7], "500 to 550": [6.7, 0.272, 3.6, 0.33, 8.7], "550 to 600": [5.2, 0.292, 2.8, 0.3, 5.9], "600 to 650": [4.0, 0.295, 1.9, 0.28, 4.2], "650 to 700": [2.9, 0.33, 1.4, 0.3, 2.9], "700 to 750": [3.0, 0.354, 1.4, 0.28, 1.8], "750 to 800": [2.9, 0.285, 1.0, 0.22, 2.0], "800 to 850": [1.8, 0.245, 0.5, 0.13, 1.4], "850 to 900": [1.1, 0.15, 0.1, 0.11, 1.0], "900 to 950": [0.3, 0.058, 0.0, 0.05, 0.3], "950 to 1000": [0.1, 0.002, 0.0, 0.03, 0.0]}}, "dielectric_response": {"method": "Perturbation theory in r²SCAN+rVV10 by our DFT code, on a shifted 2×2×2 mesh, with the ions' part from the harmonic modes at Γ. One soft mode can dominate that part in a cell, so these are medians over every cell.", "known_error": "These weren't themselves checked against measurements. In 356 oxide cells both constants were a median 2% above those of a method in VASP, whose static constant erred by about 25% against measured oxides. That one was 1.6 to 1.8 times too high for five of nine films with much La or Zr, and only 0.4 to 0.6 of the four highest measured constants, those of Nb₂O₅, SrTa₂O₆, LaLuO₃ and a bismuth borate.", "electronic_dielectric_constant": 4.92, "static_dielectric_constant": 25.6, "mean_born_charges_e": {"O": -2.61, "Ta": 6.23, "Ti": 4.95, "Zr": 5.34}}, "run_times": ["r²SCAN+rVV10 relaxation, perturbation theory with a field and Allen–Feldman sums in our DFT code, 6 runs (98 to 101 atoms): 473 to 880 s each on 16 vCPUs (AMD EPYC)."]}